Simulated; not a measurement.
{"formula": "Na4MgGe2Se6", "space_group": "C2", "property": "lattice thermal conductivity", "of": {"temperature_K": 300}, "method": {"name": "the phonons' Boltzmann equation with three-phonon, four-phonon and isotope scattering, and wave-like tunnelling between branches, on forces from r²SCAN", "program": "The DFT code, phono3py 4.13 and FourPhonon 1.3, with our own scripts for the force constants", "known_error": "In our test of r²SCAN near 300 K on 7 crystals with such strongly damped phonons, it was typically a factor of 1.4 from the measured value, and mostly too low."}, "notes": ["The crystal is taken as perfectly ordered, and any mixing of its elements on one kind of site, as in a solid solution, would usually lower the conductivity, and greatly if their masses differ widely.", "The conductivity is a mean over directions, for the perfect lattice as it is at 0 K, whether or not that survives to this temperature.", "The force constants were fitted to the forces in 142 randomly displaced supercells, with Born charges found by perturbation theory with r²SCAN.", "The strongest bonds set the cubic forces' share, which says little of a loosely held atom.", "The carriers' medians are weighted by the heat that each mode carries, and that of the free path needn't be the product of the other two. These medians follow whichever modes still carry the heat, so more scattering can raise them.", "Branches are counted from the lowest at each wavevector.", "The phonons' mesh has 630 wavevectors, and a listed mode's share of the heat is that of all its equivalent wavevectors together. The modes nearest Γ also stand for the longer waves that the mesh misses, so their shares, and those of the lowest frequencies, depend on the mesh.", "Tunnelling between branches is in the conductivity, and is left out of the shares of the heat and of the medians.", "An element's sites are numbered in the order in which the structure lists them.", "Wavevectors q are in the reciprocal axes of the conventional cell.", "The remaining notes are on the crystal's structure and ground state.", "The gap in r²SCAN is typically 20 to 30% too narrow, by our tests."], "caution": "Some of these results are doubtful; see the notes after them.", "structure": {"cell": {"a": 7.74, "b": 11.987, "c": 7.103, "beta": 106.85}, "sites": [["Na", "2a", 0, 0, 0], ["Na", "2a", 0, 0.3093, 0], ["Na", "2a", 0, 0.6753, 0], ["Na", "2b", 0, 0.8465, 0.5], ["Mg", "2b", 0, 0.485, 0.5], ["Ge", "4c", 0.1627, 0.1617, 0.5562], ["Se", "4c", 0.2255, 0.504, 0.2507], ["Se", "4c", 0.2292, 0.6507, 0.7207], ["Se", "4c", 0.2326, 0.3313, 0.7354]], "relaxed_in": "r²SCAN", "starting_structure": "a calculated one from the Materials Project"}, "values": {"conductivity_W_per_m_K": 0.97, "conductivity_by_axis_W_per_m_K": {"a": 1.2, "b": 0.95, "c": 0.81}, "principal_conductivities_W_per_m_K": [0.79, 0.95, 1.2], "isotopically_pure_conductivity_W_per_m_K": 0.97, "conductivity_in_100_nm_grains_W_per_m_K": 0.83, "conductivity_by_axis_within_one_100_nm_grain_W_per_m_K": {"a": 0.99, "b": 0.83, "c": 0.7}, "frequency_below_which_heat_is_carried_in_100_nm_grains_cm-1": {"50%": 42, "90%": 90}, "percent_of_heat_by_the_lowest_three_branches_in_100_nm_grains": 79, "lattice_thermal_diffusivity_mm2_per_s": 0.59, "isochoric_heat_capacity_MJ_per_m3_K": 1.63, "heat_carriers": {"median_free_path_nm": 13, "median_speed_km_per_s": 2.0, "median_lifetime_ps": 5.9, "percent_of_heat_capacity_that_carries_half_the_heat": 0.98}, "frequency_below_which_heat_is_carried_cm-1": {"50%": 39, "90%": 83}, "percent_of_heat_by_frequency_cm-1": {"0 to 20": 15, "20 to 40": 37, "40 to 60": 31, "60 to 80": 7, "80 to 100": 4, "100 to 120": 2, "over 120": 5}, "percent_of_heat_by_branch": {"1": 29, "2": 24, "3": 30, "4": 2, "5": 2, "6": 2, "7 to 39": 11}, "modes_that_carry_the_most_heat": [{"branch": 3, "at": "q = (1/7, 0, 0)", "equivalent_wavevectors": 2, "frequency_cm-1": 26, "speed_km_per_s": 3.9, "lifetime_ps": 24, "percent_of_heat": 4.0}, {"branch": 3, "at": "q = (0, 0, 1/9)", "equivalent_wavevectors": 2, "frequency_cm-1": 19, "speed_km_per_s": 3.5, "lifetime_ps": 26, "percent_of_heat": 2.8}, {"branch": 3, "at": "q = (0, 1/5, 0)", "equivalent_wavevectors": 2, "frequency_cm-1": 22, "speed_km_per_s": 3.9, "lifetime_ps": 17, "percent_of_heat": 2.4}, {"branch": 2, "at": "q = (1/7, 0, −1/9)", "equivalent_wavevectors": 2, "frequency_cm-1": 16, "speed_km_per_s": 2.1, "lifetime_ps": 39, "percent_of_heat": 1.8}, {"branch": 3, "at": "q = (1/7, 1/5, 0)", "equivalent_wavevectors": 4, "frequency_cm-1": 33, "speed_km_per_s": 3.7, "lifetime_ps": 6.7, "percent_of_heat": 1.6}, {"branch": 3, "at": "q = (1/7, 1/5, −1/9)", "equivalent_wavevectors": 4, "frequency_cm-1": 33, "speed_km_per_s": 3.5, "lifetime_ps": 7.1, "percent_of_heat": 1.5}, {"branch": 2, "at": "q = (1/7, 1/5, 0)", "equivalent_wavevectors": 4, "frequency_cm-1": 20, "speed_km_per_s": 2.3, "lifetime_ps": 16, "percent_of_heat": 1.4}, {"branch": 1, "at": "q = (1/7, 0, −1/9)", "equivalent_wavevectors": 2, "frequency_cm-1": 14, "speed_km_per_s": 2.0, "lifetime_ps": 34, "percent_of_heat": 1.4}], "heat_capacity_weighted_anharmonic_linewidth_percent_of_frequency": 4.7, "that_linewidth_without_four_phonon_scattering_percent": 3.0, "cubic_forces_at_classical_thermal_displacements_percent_of_harmonic": 21, "four_phonon_percent_of_heat_carrying_phonons_scattering": 10, "tunnelling_percent_of_conductivity": 21}, "ground_state": {"method": "r²SCAN", "program": "dft", "energy_above_hull_meV_per_atom": 0, "magnetic_order": "none"}, "notes_on_the_results": {"notes": ["The direction of the lowest principal value lies 1° from the normal to a and b.", "The conductivity would be 11% higher without four-phonon scattering, and unchanged in the relaxation-time approximation.", "Our own correction for the longest sound waves, which phono3py's mesh samples poorly, gives 10% of the conductivity.", "The grains' walls are taken to scatter every phonon. The conductivity in grains includes 0.20 W/(m K) of tunnelling, which was calculated again with the walls' scattering added to the modes' widths. The values by axis within one grain include tunnelling.", "Tunnelling isn't calculated again for the mean values without four-phonon scattering and with one isotope of each element, but is held at 0.20 W/(m K).", "By the fitted force constants, the lowest optical mode at Γ is 73 cm⁻¹, with 88% of its kinetic energy on Se (59% on Se1 and 25% on Se2); and the lowest mode of the waves that double the cell, at q = (0, 0, 1/2), is 36 cm⁻¹, moving the atoms mostly along b, with 68% of its kinetic energy on Se (29% on Se2 and 20% on Se3) and 24% on Ge. Under 40 cm⁻¹ the fit can be off by tens of cm⁻¹, and can hide a weak instability. A mode can be low because its atoms are heavy, so these shares needn't show which atom is held most loosely.", "At 300 K its phonons are strongly damped. Heat then also shifts their frequencies, which is left out, and can change the value by a third or more.", "A separate calculation of its harmonic spectrum, by frozen waves, found no imaginary mode at its own wavevectors."]}, "run_times": {"this_property": ["Drawing of randomly displaced supercells: 2 s on 4 vCPUs (AMD EPYC).", "r²SCAN single point, 142 runs: from 5 s (39 atoms, 2×2×2 k-mesh) to 54 s (65 atoms, 9 k-points) on 16 vCPUs, summing to 31 min.", "r²SCAN single point, 4 runs (39 atoms, 6 k-points): 12 to 29 s each on 4 vCPUs, summing to 97 s.", "r²SCAN DFPT permittivity and Born charges with their ground state (13 atoms, 48 k-points, further k-points of its own for the field's response): 32 s on 16 vCPUs (AMD EPYC).", "phono3py and FourPhonon, phonon Boltzmann transport with three-phonon scattering and randomly sampled four-phonon processes, after a fit of force constants to given forces (13 atoms, 630 three-phonon q-points): 8.0 min on 16 vCPUs (Intel Xeon).", "Together these used 11 vCPU-hours."]}}